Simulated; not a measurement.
{"formula": "C12H14IN6O2S", "space_group": "P-1", "property": "electric field gradients and quadrupole couplings", "method": {"name": "r²SCAN+rVV10", "program": "dft", "known_error": "In our tests on 74 crystals, none a known magnet or with a U, 83 quadrupole couplings lay typically 10% from the measured ones, but small ones can be far off, and in four salts with nearly degenerate d orbitals Fe's Mössbauer splittings were mostly 1.6 to 3 times too large."}, "notes": ["The gradients are for atoms at rest. Vzz is the tensor's principal value of largest size. A coupling is the size of eQVzz/h, for the isotope's tabulated quadrupole moment Q (Stone, IAEA, INDC(NDS)-0833, 2021). A site's number counts its element's sites in the structure's order.", "Spin–orbit coupling is left out, which can move the gradients at and beside I. In our tests it moved some heavy elements' by next to nothing, and Bi's in Bi₂Se₃ by over half.", "The gradients are those of the magnetic state, whose order, uneven filling of the orbitals or slight distortion can give a site a gradient or an asymmetry that the structure's symmetry forbids. Where it makes a site's atoms differ, the largest is given. An NQR line leaves out the hyperfine field of that order, which would split it.", "Our tests had no ²H, and no ¹⁴N in a molecule. Where water or a CH₃, NH₃ or NH₄ group turns, a measured coupling is an average, and can be far smaller.", "The remaining notes are on the crystal's structure and ground state.", "r²SCAN+rVV10 can choose the wrong magnetic order, or give one to a crystal that really has none."], "caution": "Some of these results are doubtful; see the notes after them.", "structure": {"cell": {"a": 7.286, "b": 9.845, "c": 12.371, "alpha": 105.85, "beta": 96.97, "gamma": 113.22}, "sites": [["C", "2i", 0.0231, 0.3356, 0.0263], ["C", "2i", 0.042, 0.2842, 0.913], ["C", "2i", 0.0588, 0.8754, 0.1507], ["C", "2i", 0.1788, 0.9797, 0.1009], ["C", "2i", 0.1888, 0.9153, 0.9854], ["C", "2i", 0.2918, 0.1465, 0.1616], ["C", "2i", 0.3088, 0.0191, 0.9285], ["C", "2i", 0.4157, 0.2474, 0.1062], ["C", "2i", 0.4188, 0.1838, 0.9883], ["C", "2i", 0.4133, 0.0465, 0.7642], ["C", "2i", 0.4791, 0.7892, 0.1846], ["C", "2i", 0.4771, 0.7202, 0.0712], ["H", "2i", 0.079, 0.4177, 0.3259], ["H", "2i", 0.0475, 0.9203, 0.2386], ["H", "2i", 0.0515, 0.6661, 0.5872], ["H", "2i", 0.1016, 0.4602, 0.08], ["H", "2i", 0.1494, 0.7499, 0.7327], ["H", "2i", 0.1339, 0.3673, 0.8758], ["H", "2i", 0.1427, 0.5746, 0.6562], ["H", "2i", 0.2112, 0.2217, 0.5309], ["H", "2i", 0.3131, 0.0944, 0.4982], ["H", "2i", 0.3154, 0.2054, 0.4164], ["H", "2i", 0.3989, 0.7195, 0.2334], ["H", "2i", 0.3989, 0.5934, 0.0271], ["H", "2i", 0.4096, 0.9873, 0.6752], ["H", "2i", 0.4692, 0.2924, 0.5541], ["O", "2i", 0.3474, 0.509, 0.3163], ["O", "2i", 0.3662, 0.5328, 0.6076], ["N", "2i", 0.0645, 0.6418, 0.6628], ["N", "2i", 0.0879, 0.7603, 0.9237], ["N", "2i", 0.2991, 0.2249, 0.2704], ["N", "2i", 0.3087, 0.9536, 0.8181], ["N", "2i", 0.3291, 0.2043, 0.5009], ["N", "2i", 0.481, 0.6002, 0.8274], ["S", "2i", 0.4563, 0.4115, 0.2958], ["I", "2i", 0.1438, 0.793, 0.4285]], "relaxed_in": "r²SCAN+rVV10", "starting_structure": "a measured one from the Crystallography Open Database"}, "values": {"sites": {"C1": {"Vzz_1e21_V_per_m2": 3.05, "asymmetry": 0.53}, "C2": {"Vzz_1e21_V_per_m2": 3.07, "asymmetry": 0.06}, "C3": {"Vzz_1e21_V_per_m2": 3.73, "asymmetry": 0.15}, "C4": {"Vzz_1e21_V_per_m2": 2.15, "asymmetry": 0.42}, "C5": {"Vzz_1e21_V_per_m2": 2.33, "asymmetry": 0.46}, "C6": {"Vzz_1e21_V_per_m2": 2.38, "asymmetry": 0.83}, "C7": {"Vzz_1e21_V_per_m2": 2.34, "asymmetry": 0.65}, "C8": {"Vzz_1e21_V_per_m2": 2.44, "asymmetry": 0.73}, "C9": {"Vzz_1e21_V_per_m2": 2.22, "asymmetry": 0.32}, "C10": {"Vzz_1e21_V_per_m2": 3.26, "asymmetry": 0.63}, "C11": {"Vzz_1e21_V_per_m2": 3.24, "asymmetry": 0.07}, "C12": {"Vzz_1e21_V_per_m2": 3.68, "asymmetry": 0.16}, "H1": {"Vzz_1e21_V_per_m2": 2.92, "asymmetry": 0.03, "isotope": "2H", "quadrupole_coupling_size_MHz": 0.202, "highest_NQR_line_MHz": 0.152}, "H2": {"Vzz_1e21_V_per_m2": 2.84, "asymmetry": 0.05, "isotope": "2H", "quadrupole_coupling_size_MHz": 0.196, "highest_NQR_line_MHz": 0.149}, "H3": {"Vzz_1e21_V_per_m2": 3.02, "asymmetry": 0.01, "isotope": "2H", "quadrupole_coupling_size_MHz": 0.209, "highest_NQR_line_MHz": 0.157}, "H4": {"Vzz_1e21_V_per_m2": 2.8, "asymmetry": 0.07, "isotope": "2H", "quadrupole_coupling_size_MHz": 0.193, "highest_NQR_line_MHz": 0.149}, "H5": {"Vzz_1e21_V_per_m2": 2.09, "asymmetry": 0.04, "isotope": "2H", "quadrupole_coupling_size_MHz": 0.144, "highest_NQR_line_MHz": 0.109}, "H6": {"Vzz_1e21_V_per_m2": 2.79, "asymmetry": 0.06, "isotope": "2H", "quadrupole_coupling_size_MHz": 0.193, "highest_NQR_line_MHz": 0.147}, "H7": {"Vzz_1e21_V_per_m2": 3.08, "asymmetry": 0.01, "isotope": "2H", "quadrupole_coupling_size_MHz": 0.213, "highest_NQR_line_MHz": 0.16}, "H8": {"Vzz_1e21_V_per_m2": 2.91, "asymmetry": 0.01, "isotope": "2H", "quadrupole_coupling_size_MHz": 0.201, "highest_NQR_line_MHz": 0.151}, "H9": {"Vzz_1e21_V_per_m2": 2.88, "asymmetry": 0.0, "isotope": "2H", "quadrupole_coupling_size_MHz": 0.199, "highest_NQR_line_MHz": 0.15}, "H10": {"Vzz_1e21_V_per_m2": 2.44, "asymmetry": 0.02, "isotope": "2H", "quadrupole_coupling_size_MHz": 0.169, "highest_NQR_line_MHz": 0.127}, "H11": {"Vzz_1e21_V_per_m2": 2.79, "asymmetry": 0.06, "isotope": "2H", "quadrupole_coupling_size_MHz": 0.193, "highest_NQR_line_MHz": 0.148}, "H12": {"Vzz_1e21_V_per_m2": 2.87, "asymmetry": 0.04, "isotope": "2H", "quadrupole_coupling_size_MHz": 0.198, "highest_NQR_line_MHz": 0.151}, "H13": {"Vzz_1e21_V_per_m2": 2.71, "asymmetry": 0.08, "isotope": "2H", "quadrupole_coupling_size_MHz": 0.187, "highest_NQR_line_MHz": 0.144}, "H14": {"Vzz_1e21_V_per_m2": 2.96, "asymmetry": 0.0, "isotope": "2H", "quadrupole_coupling_size_MHz": 0.204, "highest_NQR_line_MHz": 0.154}, "O1": {"Vzz_1e21_V_per_m2": 12.4, "asymmetry": 0.14, "isotope": "17O", "quadrupole_coupling_size_MHz": 7.65, "highest_NQR_line_MHz": 2.29}, "O2": {"Vzz_1e21_V_per_m2": 12.2, "asymmetry": 0.1, "isotope": "17O", "quadrupole_coupling_size_MHz": 7.56, "highest_NQR_line_MHz": 2.26}, "N1": {"Vzz_1e21_V_per_m2": -1.3, "asymmetry": 0.55, "isotope": "14N", "quadrupole_coupling_size_MHz": 0.641, "highest_NQR_line_MHz": 0.569}, "N2": {"Vzz_1e21_V_per_m2": -10.0, "asymmetry": 0.28, "isotope": "14N", "quadrupole_coupling_size_MHz": 4.95, "highest_NQR_line_MHz": 4.06}, "N3": {"Vzz_1e21_V_per_m2": 6.1, "asymmetry": 0.24, "isotope": "14N", "quadrupole_coupling_size_MHz": 3.01, "highest_NQR_line_MHz": 2.44}, "N4": {"Vzz_1e21_V_per_m2": -9.01, "asymmetry": 0.22, "isotope": "14N", "quadrupole_coupling_size_MHz": 4.45, "highest_NQR_line_MHz": 3.58}, "N5": {"Vzz_1e21_V_per_m2": -0.55, "asymmetry": 0.45, "isotope": "14N", "quadrupole_coupling_size_MHz": 0.273, "highest_NQR_line_MHz": 0.236}, "N6": {"Vzz_1e21_V_per_m2": 5.93, "asymmetry": 0.57, "isotope": "14N", "quadrupole_coupling_size_MHz": 2.93, "highest_NQR_line_MHz": 2.62}, "S": {"Vzz_1e21_V_per_m2": 3.64, "asymmetry": 0.7, "isotope": "33S", "quadrupole_coupling_size_MHz": 6.1, "highest_NQR_line_MHz": 3.29}, "I": {"Vzz_1e21_V_per_m2": -4.31, "asymmetry": 0.9, "Vzz_axis": "at 66° to the line to its nearest atom, an H", "isotope": "127I", "quadrupole_coupling_size_MHz": 71.7, "highest_NQR_line_MHz": 19.3}}}, "ground_state": {"method": "r²SCAN+rVV10", "program": "dft", "energy_above_hull_meV_per_atom": 181, "magnetic_order": "ferromagnetic", "kind_of_order_is_decided_in_this_method": false}, "notes_on_the_results": {"notes": ["By Löwdin's projections, I's p orbital along the axis of Vzz holds 1.92 electrons, and the two across it 1.89 each on average. These counts move charge from anions to cations, so they compare only between sites with like neighbours, and to about 0.03 electron. In our tests an imbalance of under 0.2 electron followed the gradient poorly.", "Where the asymmetry is near 1, Vzz's sign and axis say little.", "The remaining notes are on the crystal's structure and ground state.", "The magnetic order is undecided, since no order with opposed spins was tried.", "Where a spin is spread over several atoms, as here, the gap in r²SCAN+rVV10 was typically about half of HSE06's in our tests."]}, "run_times": {"this_property": ["r²SCAN+rVV10 single point with electric field gradients (72 atoms, 60 k-points, spin-polarised): 3.8 min on 16 vCPUs (Intel Xeon).", "r²SCAN+rVV10 single point (72 atoms, 60 k-points, spin-polarised): 2.6 min on 16 vCPUs (Intel Xeon).", "Together these used 1.7 vCPU-hours."]}}